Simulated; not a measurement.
{"formula": "C24H30O18P6Tb2", "space_group": "P-1", "property": "effective masses", "method": {"name": "r²SCAN+rVV10 without spin–orbit coupling or phonons, as the bare bands' conductivity masses, averaged over each edge's carriers at 300 K", "program": "Our DFT code and BoltzTraP2 26.3.1"}, "notes": ["A carrier's mass is the harmonic mean over directions.", "The distance to the next band is the least at one k-point, among the states within 0.1 eV of the edge.", "Real 4f levels, which are left out, can lie within the gap, and then take the place of a band edge.", "Values are capped at 50 mₑ. A heavier mass is only rough, and the interpolation's noise can make it far too light.", "Coordinates of k are in the reciprocal axes of the conventional cell.", "The remaining notes are on the crystal's structure and ground state.", "Tb is calculated as trivalent, with its 4f electrons held in the core, so their moment and levels are left out. Its PAW file is pslibrary's, regenerated with an added f projector that was set by agreement with VASP.", "Tb's filled 4f level can really lie above the anions' bands, and narrow the gap greatly.", "The gap in r²SCAN+rVV10 is usually too narrow, unless a real 4f level lies inside it."], "caution": "Some of these results are doubtful; see the notes after them.", "values": {"electron_mass_mₑ": 3.2, "electron_masses_by_direction_mₑ": {"at 8° from a": 1.4, "at 18° from the normal to the ac plane": 4.3, "normal to the ab plane": "over 50"}, "electron_density_of_states_mass_mₑ": 4.2, "effective_density_of_conduction_states_at_300_K_per_cm3": 2.2e+20, "conduction_bottom_at": "zone-boundary point k = (0, 0.5, 0)", "distance_to_the_next_conduction_band_eV": 0.05, "hole_mass_mₑ": 5.6, "hole_masses_by_direction_mₑ": {"at 3° from b": 2.1, "at 19° from the normal to the ab plane": 30, "at 27° from [1−11]": 40}, "hole_density_of_states_mass_mₑ": 5.3, "effective_density_of_valence_states_at_300_K_per_cm3": 3.1e+20, "valence_top_at": "zone-boundary point k = (0.5, 0, 0)", "distance_to_the_next_valence_band_eV": 0.18}, "structure": {"cell": {"a": 8.929, "b": 9.316, "c": 12.034, "alpha": 67.91, "beta": 70.1, "gamma": 64.64}, "sites": [["Tb", "2i", 0.1579, 0.2023, 0.0065], ["H", "2i", 0.0388, 0.7465, 0.4985], ["H", "2i", 0.1025, 0.938, 0.7797], ["H", "2i", 0.0911, 0.867, 0.6057], ["H", "2i", 0.125, 0.3968, 0.3148], ["H", "2i", 0.173, 0.5416, 0.6938], ["H", "2i", 0.184, 0.0818, 0.4346], ["H", "2i", 0.2455, 0.7391, 0.3082], ["H", "2i", 0.2944, 0.5904, 0.2314], ["H", "2i", 0.3033, 0.2508, 0.6022], ["H", "2i", 0.3299, 0.8377, 0.9969], ["H", "2i", 0.3861, 0.4294, 0.7037], ["H", "2i", 0.3688, 0.9552, 0.7023], ["H", "2i", 0.416, 0.658, 0.894], ["H", "2i", 0.3967, 0.4687, 0.4359], ["H", "2i", 0.4206, 0.1854, 0.3166], ["C", "2i", 0.0208, 0.6382, 0.4996], ["C", "2i", 0.0708, 0.4424, 0.396], ["C", "2i", 0.0933, 0.5825, 0.3942], ["C", "2i", 0.1907, 0.674, 0.2826], ["C", "2i", 0.2236, 0.8391, 0.5587], ["C", "2i", 0.2873, 0.5509, 0.7009], ["C", "2i", 0.2754, 0.9606, 0.4633], ["C", "2i", 0.3409, 0.6826, 0.5964], ["C", "2i", 0.4455, 0.9306, 0.4045], ["C", "2i", 0.4366, 0.2254, 0.5578], ["C", "2i", 0.4997, 0.9366, 0.6975], ["C", "2i", 0.4891, 0.3476, 0.4634], ["P", "2i", 0.0584, 0.8275, 0.1776], ["P", "2i", 0.242, 0.5837, 0.8484], ["P", "2i", 0.4888, 0.0666, 0.1552], ["O", "2i", 0.0112, 0.2577, 0.8669], ["O", "2i", 0.0888, 0.0572, 0.7439], ["O", "2i", 0.1027, 0.751, 0.8552], ["O", "2i", 0.1588, 0.931, 0.0753], ["O", "2i", 0.1907, 0.4438, 0.9458], ["O", "2i", 0.3051, 0.1177, 0.1522], ["O", "2i", 0.3946, 0.0935, 0.8773], ["O", "2i", 0.4154, 0.5796, 0.8567], ["O", "2i", 0.4388, 0.7909, 0.9396]], "relaxed_in": "r²SCAN+rVV10", "starting_structure": "a measured one from the Crystallography Open Database"}, "ground_state": {"method": "r²SCAN+rVV10", "program": "our DFT code", "energy_above_hull_meV_per_atom": 87, "magnetic_order_without_4f_moments": "none"}, "notes_on_the_results": {"notes": ["Electrons, whose edge lies at the zone-boundary point k = (0, 0.5, 0): 1.44 mₑ at 8° from a, 4.30 at 18° from the normal to the ac plane and 560 normal to the ab plane, with a harmonic mean of 3.23. Their density-of-states mass, with all bands and valleys, is 4.19 mₑ. At the edge's own wavevector, the next band lies 0.21 eV higher. Among the states within 0.1 eV of the edge, that vertical distance falls to about 0.05 eV.", "HSE06 puts the conduction bottom at zone-boundary point k = (0, 0.5, 0.5), so the electrons' masses may differ from these."], "on_the_method": {"known_error": "We have no test on bands as narrow as its electrons' and holes', whose masses depend strongly on the functional, and whose real carriers often hop as small polarons."}}, "run_times": {"this_property": ["Our DFT code, r²SCAN+rVV10 single point with band energies, 6 runs (80 atoms, 12 k-points): from 13 s (bands at 1 k-point) to 1.7 min (bands at 320 k-points) on 16 vCPUs (AMD EPYC), summing to 6.3 min.", "BoltzTraP2, band interpolation and Boltzmann transport (80 atoms, 7 bands, 429 irreducible k-points): 3 s on 4 vCPUs (AMD EPYC).", "Together these used 1.7 vCPU-hours."]}}